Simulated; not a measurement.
{"formula": "C30H20Co2N6O8", "space_group": "P-1", "property": "one free layer's structure and bands, and the energy to peel it off the crystal", "method": {"name": "r²SCAN+rVV10, with HSE06 for the gap that is marked so", "program": "dft", "known_error": "Layers with moments or a Hubbard U are all but untested against measurement, and in our tests of r²SCAN+rVV10 on others its exfoliation energies lay within the wide scatter of measurements for three crystals and 35% under the one measurement for a fourth, the gaps of 11 monolayers were on average a fifth narrower than tunnelling spectra give on a substrate (which itself narrows them), and the ionisation energies of three dichalcogenides were within 0.15 eV of the usual values on a substrate, so that with the narrow gaps their affinities came out 0.4 to 0.6 eV too large, while wide-gap BN's ionisation energy was 1.5 eV too small. Those tests were all without HSE06."}, "notes": ["Here k is in the reciprocal vectors of the layer's cell.", "The layer's values leave out spin–orbit coupling.", "The free layer keeps the order of spins that it has within the crystal, and no other was tried.", "The shortest contact between the crystal's layers is H–H.", "The layer was relaxed with about 14 Å of vacuum between its images, keeping its symmetry, and wasn't tested for distortions or unstable vibrations. Its cell is converged to about 0.3% by its stress, with any steps made between relaxations in fixed cells.", "The space group and the ground state are the bulk crystal's, as are the sizes of the errors in the later notes, though their warnings about the method hold for the layer too.", "The remaining notes are on the crystal's structure and ground state.", "Without a U, the gap in r²SCAN+rVV10 of a compound with moments on an open d shell can be several times too narrow.", "r²SCAN+rVV10 can choose the wrong magnetic order, or give one to a crystal that really has none."], "caution": "Some of these results are doubtful; see the notes after them.", "structure": {"free_layer": {"layer_group_in_its_standard_setting": "p-1", "cell": {"a": 8.944, "b": 8.863, "gamma": 104.99}, "columns": ["element", "x", "y", "height_Å", "moment_within_its_sphere_μB"], "atoms": [["Co", 0.3503, 0.1945, -0.412, -2.57], ["Co", 0.6497, 0.8055, 0.412, 2.57], ["C", 0.1237, 0.9824, -4.035, 0.0], ["C", 0.9854, 0.0259, -4.021, 0.0], ["C", 0.9076, 0.5771, -3.5, 0.0], ["C", 0.0558, 0.5579, -3.224, 0.0], ["C", 0.2254, 0.0284, -2.978, 0.0], ["C", 0.9515, 0.1105, -2.95, 0.0], ["C", 0.8272, 0.6414, -2.57, 0.0], ["C", 0.1296, 0.6025, -2.013, 0.0], ["C", 0.0576, 0.1496, -1.905, 0.01], ["C", 0.8993, 0.6855, -1.341, 0.0], ["C", 0.0481, 0.6659, -1.075, 0.0], ["C", 0.6585, 0.1135, -0.92, 0.0], ["C", 0.7702, 0.277, -0.857, 0.0], ["C", 0.4802, 0.52, -0.722, 0.0], ["C", 0.0379, 0.228, -0.661, 0.0], ["C", 0.9621, 0.772, 0.661, 0.0], ["C", 0.5198, 0.48, 0.722, 0.0], ["C", 0.2298, 0.723, 0.857, 0.0], ["C", 0.3415, 0.8865, 0.92, 0.0], ["C", 0.9519, 0.3341, 1.075, 0.0], ["C", 0.1007, 0.3145, 1.341, 0.0], ["C", 0.9424, 0.8504, 1.905, -0.01], ["C", 0.8703, 0.3975, 2.013, 0.0], ["C", 0.1728, 0.3586, 2.57, 0.0], ["C", 0.0485, 0.8895, 2.95, 0.0], ["C", 0.7746, 0.9716, 2.978, 0.0], ["C", 0.9442, 0.4421, 3.224, 0.0], ["C", 0.0924, 0.4229, 3.5, 0.0], ["C", 0.0146, 0.9741, 4.021, 0.0], ["C", 0.8763, 0.0176, 4.035, 0.0], ["O", 0.416, 0.4079, -1.462, -0.03], ["O", 0.5206, 0.1063, -1.216, -0.02], ["O", 0.5134, 0.6624, -1.032, 0.03], ["O", 0.7175, 0.0019, -0.729, 0.02], ["O", 0.2825, 0.998, 0.729, -0.02], ["O", 0.4865, 0.3376, 1.032, -0.03], ["O", 0.4794, 0.8937, 1.216, 0.02], ["O", 0.584, 0.5921, 1.462, 0.03], ["N", 0.1941, 0.1104, -1.946, -0.03], ["N", 0.8495, 0.7505, -0.241, 0.03], ["N", 0.9158, 0.2803, -0.212, 0.0], ["N", 0.0842, 0.7197, 0.212, 0.0], ["N", 0.1505, 0.2495, 0.241, -0.03], ["N", 0.8059, 0.8896, 1.946, 0.03], ["H", 0.1524, 0.9133, -4.84, 0.0], ["H", 0.9028, 0.9924, -4.828, 0.0], ["H", 0.8553, 0.5407, -4.464, 0.0], ["H", 0.115, 0.5072, -3.978, 0.0], ["H", 0.336, 0.9997, -2.928, 0.0], ["H", 0.8429, 0.1418, -2.922, 0.0], ["H", 0.7128, 0.6565, -2.761, 0.0], ["H", 0.7905, 0.3261, -1.862, 0.0], ["H", 0.2448, 0.5888, -1.833, 0.0], ["H", 0.7153, 0.3529, -0.295, 0.0], ["H", 0.2847, 0.6471, 0.295, 0.0], ["H", 0.7552, 0.4112, 1.833, 0.0], ["H", 0.2095, 0.6739, 1.862, 0.0], ["H", 0.2872, 0.3435, 2.761, 0.0], ["H", 0.1571, 0.8582, 2.922, 0.0], ["H", 0.664, 0.0003, 2.928, 0.0], ["H", 0.885, 0.4928, 3.978, 0.0], ["H", 0.1447, 0.4593, 4.464, 0.0], ["H", 0.0972, 0.0076, 4.828, 0.0], ["H", 0.8476, 0.0867, 4.84, 0.0]], "relaxed_in": "r²SCAN+rVV10"}, "bulk_crystal": {"cell": {"a": 8.927, "b": 8.988, "c": 9.386, "alpha": 100.98, "beta": 109.62, "gamma": 107.91}, "sites": [["Co", "2i", 0.1703, 0.3242, 0.04], ["C", "2i", 0.0621, 0.0125, 0.0859], ["C", "2i", 0.102, 0.5733, 0.8846], ["C", "2i", 0.1757, 0.0257, 0.6856], ["C", "2i", 0.204, 0.9244, 0.5755], ["C", "2i", 0.2286, 0.7432, 0.9028], ["C", "2i", 0.2642, 0.3719, 0.522], ["C", "2i", 0.2937, 0.5015, 0.6491], ["C", "2i", 0.3177, 0.1256, 0.8314], ["C", "2i", 0.3692, 0.923, 0.6087], ["C", "2i", 0.3939, 0.3152, 0.5295], ["C", "2i", 0.4473, 0.603, 0.3386], ["C", "2i", 0.4545, 0.5734, 0.7811], ["C", "2i", 0.4816, 0.1194, 0.8647], ["C", "2i", 0.4887, 0.9803, 0.2464], ["C", "2i", 0.4937, 0.2975, 0.0702], ["O", "2i", 0.0516, 0.4438, 0.1462], ["O", "2i", 0.0516, 0.8849, 0.1255], ["O", "2i", 0.1611, 0.4644, 0.8944], ["O", "2i", 0.165, 0.1581, 0.172], ["N", "2i", 0.3304, 0.238, 0.961], ["N", "2i", 0.4099, 0.7723, 0.9817], ["N", "2i", 0.4164, 0.4761, 0.2171], ["H", "2i", 0.0492, 0.0278, 0.6621], ["H", "2i", 0.0982, 0.8449, 0.4603], ["H", "2i", 0.1417, 0.3151, 0.4165], ["H", "2i", 0.1926, 0.5446, 0.6451], ["H", "2i", 0.2001, 0.7587, 0.7852], ["H", "2i", 0.2062, 0.838, 0.9731], ["H", "2i", 0.3373, 0.6352, 0.3272], ["H", "2i", 0.3714, 0.213, 0.4317], ["H", "2i", 0.3617, 0.9814, 0.224], ["H", "2i", 0.3863, 0.8454, 0.5174]], "relaxed_in": "r²SCAN+rVV10", "starting_structure": "a measured one from the Crystallography Open Database"}}, "values": {"exfoliation_energy_meV_per_Å2": 15.1, "exfoliation_energy_meV_per_atom": 18, "layer_band_gap_eV": 1.44, "layer_gap_is_direct": null, "layer_least_direct_gap_eV": 1.45, "layer_least_direct_gap_at": "k = (0.5, −0.5)", "layer_band_gap_hse06_eV": 2.99, "layer_ionisation_energy_eV": 3.81, "layer_electron_affinity_eV": 2.38, "layer_magnetic_order": "antiferromagnetic", "layer_thickness_between_outermost_nuclei_Å": 9.68, "layer_strain_when_freed_percent": {"least": -2.6, "greatest": 3.0}, "layer_spacing_in_the_crystal_Å": 8.35, "shortest_contact_between_layers_Å": 2.15}, "ground_state": {"method": "r²SCAN+rVV10", "program": "dft", "energy_above_hull_meV_per_atom": 195, "magnetic_order": "antiferromagnetic"}, "notes_on_the_results": {"notes": ["The layer's gap comes out indirect, with its valence top at k = (0.5, 0) and its conduction bottom at k = (0.5, −0.5), but by under 0.1 eV, too little for the method to settle.", "In HSE06, by the DFT code, at the same positions and without spin–orbit coupling, the layer's gap is 2.99 eV. The crystal's gap in HSE06 is 3.24 eV.", "Another pattern of opposed spins may be lower in the crystal."]}, "run_times": {"this_property": ["r²SCAN+rVV10 single point, 7 runs (66 atoms, spin-polarised): from 40 s (9 k-points, cell with vacuum) to 86 s (36 k-points) on 16 vCPUs (AMD EPYC), summing to 7.1 min.", "r²SCAN+rVV10 relaxation in a fixed cell, 12 runs (66 atoms, spin-polarised): from 1.8 min (9 k-points, cell with vacuum, 7 steps) to 4.6 min (9 k-points, cell with vacuum, 19 steps) on 16 vCPUs (AMD EPYC), summing to 34 min.", "r²SCAN+rVV10 single point with band energies, 2 runs (66 atoms, 9 k-points, spin-polarised, cell with vacuum): 2.1 min (bands at 28 k-points) and 3.2 min (bands at 38 k-points) on 16 vCPUs (AMD EPYC).", "HSE06 single point with band energies, 2 runs (66 atoms, spin-polarised): 2.4 min (18 k-points, bands at 4 k-points) and 2.7 min (4 k-points, bands at 3 k-points, cell with vacuum) on 32 vCPUs.", "Together these used 15 vCPU-hours."]}}